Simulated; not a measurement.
{"formula": "ZrGaSn", "space_group": "Cmcm", "property": "relaxed structure and formation energy", "method": {"name": "r²SCAN", "program": "dft", "known_error": "On alloys and other crystals with few anions or none in our tests, it missed measured formation enthalpies by 0.05 eV per atom and volumes by 1.5% on average. Its competing phases and elements may have used any of our builds. Put on one zero, their energies agreed within 0.13 meV per atom in nine of ten, but about one magnetic run in fifty ended in another state."}, "notes": ["A learned potential took the relaxation's first steps, and DFT finished it. No distortion of lower symmetry was looked for, except any that an order of spins or orbitals brings, so the crystal may be unstable against one.", "The values with spin–orbit coupling rest on a further run, with no atom moved. All the others leave it out.", "The hull is built from a list of measured and predicted phases of these elements, in the same method. Most of those were relaxed by a learned potential and then loosely by DFT, which in a few left the potential's cell as it was.", "In our tests the cohesive energies of 22 transition metals missed by 0.4 eV per atom on average, and a compound carries its elements' errors in proportion.", "The states at the Fermi level are averaged over about 0.1 eV.", "The formation energy is relative to ω-Zr (lower in r²SCAN than its usual form), α-Ga and grey Sn.", "Our list of phases has no other structure of this formula, so none was compared.", "r²SCAN puts grey tin, the reference for Sn, about 0.1 eV per atom too far below white tin, the metal (against the real difference in Mehl et al., arXiv:2010.07168). So a metal's formation energy can be about 0.1 eV too high for each Sn atom, as our fit to measured intermetallics also finds, with a wide scatter. That changes its energy above the hull only where elemental Sn is a competing phase."], "values": {"formation_energy_eV_per_atom": -0.481, "energy_above_hull_meV_per_atom": 57, "cohesive_energy_eV_per_atom": 4.41, "band_gap_eV": 0.0, "states_at_fermi_level_per_eV_per_atom": 0.47, "unenhanced_sommerfeld_coefficient_mJ_per_K2_per_mol_of_atoms": 1.1, "density_g_per_cm3": 7.5, "volume_Å3_per_atom": 20.64, "magnetic_order": "none", "formation_energy_with_spin_orbit_eV_per_atom": -0.482, "band_gap_with_spin_orbit_eV": 0.0, "states_at_fermi_level_with_spin_orbit_per_eV_per_atom": 0.47, "dimensions_of_bonding": 3, "is_polar": false, "nearest_neighbours_Å": {"Ga–Ga": 2.57, "Sn–Sn": 2.88, "Zr–Ga": 2.94}, "neighbours": {"Zr": "6 Ga (4 at 2.94 and 2 at 3.01 Å), 4 Sn (2 at 3.07 and 2 at 3.14 Å) and 2 Zr at 3.44 Å [distorted cuboctahedron]", "Ga": "2 Ga at 2.57 Å (103° apart) and 6 Zr (4 at 2.94 and 2 at 3.01 Å)", "Sn": "4 Sn at 2.88 Å and 4 Zr (2 at 3.07 and 2 at 3.14 Å)"}, "shortest_distances_of_other_pairs_Å": {"Ga–Sn": 3.56}, "lowest_mixture_of_other_formulas": [{"formula": "ZrGa2", "space_group": "Imma", "share_of_atoms": 0.5, "formation_energy_eV_per_atom": -0.642, "structure_is_from": "our own calculations"}, {"formula": "ZrSn2", "space_group": "Fddd", "share_of_atoms": 0.5, "formation_energy_eV_per_atom": -0.434, "structure_is_from": "the Materials Project"}], "energy_above_that_mixture_meV_per_atom": 57}, "structure": {"cell": {"a": 4.113, "b": 14.953, "c": 4.026}, "sites": [["Zr", "4c", 0, 0.0932, 0.25], ["Ga", "4c", 0, 0.4464, 0.25], ["Sn", "4c", 0, 0.7521, 0.25]], "relaxed_in": "r²SCAN", "before_relaxation": {"source": "a calculated one from the Alexandria database", "space_group": "Cmcm", "cell": {"a": 4.159, "b": 14.859, "c": 4.056}, "sites": [["Zr", "4c", 0, 0.0916, 0.25], ["Ga", "4c", 0, 0.4438, 0.25], ["Sn", "4c", 0, 0.7516, 0.25]]}}, "notes_on_the_results": {"notes": ["The ZrGa₂ in the mixture lies 26 meV per atom below a measured form, which is in space group Cmmm (COD 1522709).", "No lower state came from starting with parallel or opposed spins."]}, "run_times": {"relaxation_and_ground_state": ["The learned potential PET-MAD, first guess at the structure, which DFT may not use (6 atoms): 18 s on 4 vCPUs (AMD EPYC).", "r²SCAN single point, 9 runs: from 7 s (6 atoms, 280 k-points, light settings) to 15 s (12 atoms, 140 k-points, spin-polarised, light settings) on 4 vCPUs (AMD EPYC), summing to 1.7 min.", "r²SCAN single point, 3 runs (12 atoms, 144 k-points, spin-polarised, light settings): 9 s each on 16 vCPUs (AMD EPYC), summing to 27 s.", "r²SCAN relaxation (6 atoms, 320 k-points, 6 steps): 18 s on 4 vCPUs (AMD EPYC).", "r²SCAN single point with band energies (6 atoms, 384 k-points, bands at 302 k-points): 8 s on 16 vCPUs (AMD EPYC).", "r²SCAN single point with density of states (6 atoms, 189 k-points, 1,512-point k-mesh for the density of states): 13 s on 4 vCPUs (AMD EPYC).", "r²SCAN+SOC single point with density of states (6 atoms, 189 k-points, 1,512-point k-mesh for the density of states): 21 s on 16 vCPUs (AMD EPYC).", "Together these used 25 vCPU-minutes."]}}